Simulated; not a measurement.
{"formula": "RbAsF4", "space_group": "P2_1", "property": "refractive index and optical absorption", "method": {"name": "r²SCAN by independent particles, moved to HSE06's gap, without excitons, local fields, phonons or spin–orbit coupling", "program": "dft", "known_error": "In our tests on 54 crystals with direct gaps over 1.2 eV, it missed the refractive index measured below the gap by 3% on average, while Abbe numbers were about a quarter too high, and absorption near the edge was often only half the measured."}, "notes": ["The onsets rest on HSE06's gap, which is too narrow in such halides, and leave out excitons, which lower a real edge and so take back part of that error. In our tests on five, that gap lay from 1.5 eV under the measured edge of absorption to 0.3 above it.", "Coordinates of k are in the reciprocal axes of the conventional cell.", "The remaining notes are on the crystal's structure and ground state.", "The gap of a halide in r²SCAN is typically 25 to 35% too narrow, by our tests."], "values": {"refractive_index_at_long_wavelengths": 1.5, "electronic_permittivity": 2.26, "refractive_index_at_589_nm": 1.52, "refractive_index_at_589_nm_by_polarisation": {"at 12° from c": 1.48, "along b": 1.51, "at 33° from a": 1.55}, "birefringence_at_long_wavelengths": 0.07, "birefringence_at_589_nm": 0.073, "abbe_number": 51, "onset_of_direct_absorption_at_1_per_μm_eV": 6.23, "onset_above_band_gap_eV": 0.03, "onset_of_direct_absorption_at_10_per_μm_eV": 6.24, "direct_absorption_at_589_nm_per_μm": 0, "efficiency_of_an_ideal_solar_cell_0.5_μm_thick_by_direct_absorption_percent": 0.0}, "structure": {"cell": {"a": 6.195, "b": 4.695, "c": 8.106, "beta": 111.36}, "sites": [["Rb", "2a", 0.0983, 0, 0.2837], ["As", "2a", 0.4526, 0.007, 0.8067], ["F", "2a", 0.1327, 0.9969, 0.6534], ["F", "2a", 0.2177, 0.4707, 0.0864], ["F", "2a", 0.4478, 0.6343, 0.7717], ["F", "2a", 0.493, 0.5928, 0.3853]], "relaxed_in": "r²SCAN", "starting_structure": "a calculated one from the Alexandria database"}, "ground_state": {"method": "r²SCAN", "program": "dft", "energy_above_hull_meV_per_atom": 0, "magnetic_order": "none"}, "notes_on_the_results": {"notes": ["Every transition is moved up by 1.00 eV, which makes the least direct gap 6.23 eV, as in HSE06. The band gap in HSE06 is 6.20 eV, and without phonons nothing is absorbed between the two.", "The transition across r²SCAN's least direct gap, at a point near k = (0, 0.39, 0.5), is allowed: its Kane energy 2|p|²/m is 1.10 eV, as a mean over polarisations.", "Some polarisation reaches 1 per μm at 6.23 eV, and at 6.38 eV all of them do, a spread of 0.15 eV. The first polarisation lies along b and the last at 9° from a, 90° apart.", "Up to 13 eV, the mean ε₂, smoothed by 0.1 eV, has 6 peaks, of which the lowest in energy and the most prominent are 1.6 at 6.4 eV, 2.8 at 9.1 eV, 1.4 at 10.7 eV and 1.8 at 11.8 eV."]}, "run_times": {"this_property": ["HSE06 single point with band energies (12 atoms, 24 k-points, bands at 7 k-points): 12 s on 16 vCPUs (AMD EPYC).", "r²SCAN single point with independent-particle optics (12 atoms, 72 k-points, 36-point k-mesh for the optics, 96 bands, k·p interpolation between the k-points): 1.9 min on 4 vCPUs (Intel Xeon).", "r²SCAN single point with independent-particle optics (12 atoms, 72 k-points, 1 k-point for the optics, 27 empty bands): 50 s on 4 vCPUs (Intel Xeon).", "Together these used 14 vCPU-minutes."]}}